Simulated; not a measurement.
{"formula": "NaNdSeS", "space_group": "R3m", "property": "effective masses", "method": {"name": "r²SCAN+rVV10 without spin–orbit coupling or phonons, as the bare bands' conductivity masses, averaged over each edge's carriers at 300 K", "program": "Our DFT code and BoltzTraP2 26.3.1", "known_error": "We have no test with 4f electrons in the core, and in our tests against HSE06 with spin–orbit coupling, r²SCAN's mean masses were 8% off for the electrons of 12 semiconductors and 13% off for the holes of nine, which were mostly too light."}, "notes": ["A carrier's mass is the harmonic mean over directions.", "The distance to the next band is the least at one k-point, among the states within 0.1 eV of the edge.", "Real 4f levels, which are left out, can lie within the gap, and then take the place of a band edge.", "Spin–orbit coupling splits a degenerate valence top, and can make the holes' density-of-states mass lighter.", "Coordinates of k are in the reciprocal axes of the conventional cell.", "The remaining notes are on the crystal's structure and ground state.", "Nd is calculated as trivalent, with its 4f electrons held in the core, so their moment and levels are left out. Its PAW file is pslibrary's, regenerated with an added f projector that was set by agreement with VASP.", "The gap in r²SCAN+rVV10 is usually too narrow, but the 4f levels that are left out, above all Pr's and Tb's, can really lie inside a wide gap, and make the real one narrower still."], "structure": {"cell": {"a": 4.176, "c": 20.208}, "sites": [["Na", "3a", 0, 0, 0], ["Nd", "3a", 0, 0, 0.4945], ["Se", "3a", 0, 0, 0.2454], ["S", "3a", 0, 0, 0.7528]], "relaxed_in": "r²SCAN+rVV10", "starting_structure": "a calculated one from the Alexandria database"}, "values": {"electron_mass_mₑ": 0.51, "electron_masses_by_direction_mₑ": {"in the ab plane": 0.47, "along c": 0.63}, "electron_density_of_states_mass_mₑ": 1.3, "effective_density_of_conduction_states_at_300_K_per_cm3": 3.6e+19, "conduction_bottom_at": "zone-boundary point k = (0, 0.5, 1)", "distance_to_the_next_conduction_band_eV": 2.47, "hole_mass_mₑ": 1.2, "hole_masses_by_direction_mₑ": {"in the ab plane": 1.0, "along c": 1.9}, "hole_density_of_states_mass_mₑ": 2.1, "effective_density_of_valence_states_at_300_K_per_cm3": 7.6e+19, "valence_top_at": "Γ", "distance_to_the_next_valence_band_eV": 0.0}, "ground_state": {"method": "r²SCAN+rVV10", "program": "our DFT code", "energy_above_hull_meV_per_atom": 4, "magnetic_order_without_4f_moments": "none"}, "notes_on_the_results": {"notes": ["Two bands meet at the valence top, to within 5 meV."]}, "run_times": {"this_property": ["Our DFT code, r²SCAN+rVV10 single point with band energies, 6 runs (4 atoms, 108 k-points): from 12 s (bands at 58 k-points) to 25 s (bands at 277 k-points) on 4 vCPUs (Intel Xeon), summing to 1.9 min.", "BoltzTraP2, band interpolation and Boltzmann transport (4 atoms, 4 bands, 802 irreducible k-points): 29 s on 4 vCPUs (AMD EPYC).", "Together these used 9.6 vCPU-minutes."]}}